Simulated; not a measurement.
{"formula": "CdO", "space_group": "F-43m", "property": "Seebeck coefficient against doping and temperature", "of": {"carriers": "electrons"}, "method": {"name": "Boltzmann equation at a constant relaxation time, on HSE06's bands with spin–orbit coupling, as our own script fitted them to its levels and r²SCAN's", "program": "The DFT code and BoltzTraP2 26.3.1", "known_error": "In our tests on five undoped semimetals at 300 K, it had the wrong sign in two, and missed the measured coefficients by 8 to 79 μV/K, while it gave another, Fe₂VAl, a false gap of about 1 eV. In later tests with the DFT code on ScAs and WSi₂, whose bands overlap by over 1 eV, it had the right signs, and missed their small coefficients by up to 7 μV/K. In our tests on 16 doped crystals with gaps under 1 eV in r²SCAN, it missed 66 measured coefficients by 20 μV/K in the median, and nine in ten by under 70."}, "notes": ["BoltzTraP2 interpolated the bands from 103 k-points that symmetry leaves distinct, and misses further points near the edges by about 1 meV.", "Each mass is that of one parabolic band with as many electrons and the same conductivity or Seebeck coefficient. Those are of the electrons alone, and count the undoped crystal's own among them.", "While one sign of carrier conducts, the coefficient depends on how the relaxation time changes with energy, and not on its length. The second set of values has scattering in proportion to the density of states, which in doped crystals missed measurements by more, nearly always falling short, and sometimes had the wrong sign.", "The highest power factor is sought among the dopings of 10¹⁷ to 10²¹ per cm³ that give the coefficient the carriers' own sign, and leave the Fermi level within 0.5 eV of the gap.", "Doping only moves the Fermi level in the static crystal's bands, which is crude at 10²¹ per cm³. Phonon drag and polarons are left out, and whether the crystal can be so doped or so heated isn't calculated.", "The remaining notes are on the crystal's structure and ground state.", "The gap of an oxide of Zn, Cd, In or tetravalent Sn in r²SCAN is often half the real one."], "caution": "Some of these results are doubtful; see the notes after them.", "structure": {"cell": {"a": 5.072}, "sites": [["Cd", "4a", 0, 0, 0], ["O", "4c", 0.25, 0.25, 0.25]], "relaxed_in": "r²SCAN", "starting_structure": "a calculated one from the Open Quantum Materials Database"}, "values": {"net_doping_per_cm3": [1e+18, 1e+19, 1e+20, 1e+21], "seebeck_coefficient_microvolt_per_K": {"300 K": [-257, -97, -28, null], "600 K": [-350, -168, -55, null], "900 K": [-401, -219, -82, null]}, "seebeck_coefficient_with_scattering_by_density_of_states_microvolt_per_K": {"300 K": [-204, -59, -9, null], "600 K": [-291, -115, -20, null], "900 K": [-342, -158, -34, null]}, "conductivity_over_relaxation_time_1e18_per_ohm_m_s": {"300 K": [0.17, 1.6, 11, null], "600 K": [0.15, 1.5, 11, null], "900 K": [0.15, 1.4, 11, null]}, "undoped_seebeck_coefficient_microvolt_per_K": {"600 K": -629, "900 K": -397}, "undoped_seebeck_coefficient_with_scattering_by_density_of_states_microvolt_per_K": {"600 K": -772, "900 K": -498}, "undoped_conductivity_over_relaxation_time_1e18_per_ohm_m_s": {"600 K": 0.0006, "900 K": 0.026}, "undoped_carriers_of_each_sign_per_cm3": {"600 K": 3500000000000000.0, "900 K": 1.6e+17}, "fermi_level_above_the_conduction_band_bottom_eV": {"300 K": [-0.01, 0.1, 0.39, null], "600 K": [-0.08, 0.07, 0.38, null], "900 K": [-0.17, 0.03, 0.37, null]}, "conductivity_mass_in_electron_masses": {"300 K": [0.17, 0.18, 0.25, null], "600 K": [0.18, 0.19, 0.25, null], "900 K": [0.2, 0.21, 0.26, null]}, "seebeck_mass_in_electron_masses": {"300 K": [0.15, 0.16, 0.2, null], "600 K": [0.16, 0.17, 0.2, null], "900 K": [0.17, 0.18, 0.2, null]}, "highest_power_factor_over_relaxation_time_1e10_W_per_m_K2_s": {"300 K": 1.5, "600 K": 4.3, "900 K": 7.8}, "doping_at_that_power_factor_per_cm3": {"300 K": 5e+18, "600 K": 2e+19, "900 K": 4e+19}, "seebeck_coefficient_at_that_power_factor_microvolt_per_K": {"300 K": -135, "600 K": -133, "900 K": -130}, "gap_of_these_bands_eV": 0.97}, "ground_state": {"method": "r²SCAN", "program": "dft", "energy_above_hull_meV_per_atom": 93, "magnetic_order": "none"}, "notes_on_the_results": {"notes": ["The bands are r²SCAN's, corrected by a fit to HSE06's own levels at 64 k-points. Near the edges the fit misses a point that is left out of it by about 4 meV, on average.", "The bands have a gap of 0.97 eV, against a gap of 0.02 eV in r²SCAN with spin–orbit coupling.", "Within 0.3 eV of their bottom, the conduction bands have minima at Γ (one valley).", "The undoped values hang on the gap, and the coefficient above all on the assumption that electrons and holes have the same relaxation time. At 600 K they hold only for a perfect crystal, since a real one's defects can outnumber so few carriers. At 600 K the coefficient can be tens of μV/K off, since the sums count no state over 18 kT from the Fermi level. At 300 K the gap is too wide for the sums to give them.", "A null Seebeck coefficient at one doping is where the Fermi level would lie over 0.5 eV beyond the gap, which wasn't calculated.", "The remaining notes are on the crystal's structure and ground state.", "The crystal lies 93 meV per atom above another structure of this formula, a measured one (COD 9006671) in space group Fm-3m."]}, "run_times": {"this_property": ["r²SCAN+SOC single point with band energies, 7 runs (2 atoms, 12×12×12 k-mesh): from 6 s (bands at 1 k-point) to 9 s (bands at 58 k-points) on 4 vCPUs (AMD EPYC), summing to 51 s.", "Gaussian-process model of a hybrid's correction to the bands, 3 runs: 1 to 2 s each on 4 vCPUs (AMD EPYC), summing to 5 s.", "HSE06+SOC single point with band energies, 2 runs (2 atoms, 6×6×6 k-mesh, light settings): 14 s (bands at 28 k-points) and 14 s (bands at 20 k-points) on 16 vCPUs (AMD EPYC).", "BoltzTraP2, band interpolation and Boltzmann transport (2 atoms, 8 bands, 103 irreducible k-points): 27 s on 4 vCPUs (AMD EPYC).", "BoltzTraP2, band interpolation and search for valleys (2 atoms, 8 bands, 103 irreducible k-points): 43 s on 4 vCPUs (AMD EPYC).", "Together these used 16 vCPU-minutes."]}}